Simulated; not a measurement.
{"formula": "RuH", "space_group": "Fm-3m", "property": "Mössbauer parameters", "of": {"nucleus": "99Ru"}, "method": {"name": "r²SCAN", "program": "dft", "known_error": "In our tests its isomer shifts missed 11 measured ones by 0.06 mm/s on average, of a range of 1.9."}, "notes": ["The parameters are for atoms at rest. Velocities are for the γ ray of 89.4 keV.", "The isomer shift is against Ru metal, from the density at the nucleus by a straight line that is fitted to the measured shifts of 11 sites. Four of those are complex ions, which we calculated in salts of our own choice."], "values": {"sites": {"Ru": {"isomer_shift_mm_per_s": -0.52, "quadrupole_coupling_mm_per_s": 0}}}, "structure": {"cell": {"a": 3.969}, "sites": [["Ru", "4a", 0, 0, 0], ["H", "4b", 0.5, 0.5, 0.5]], "relaxed_in": "r²SCAN", "starting_structure": "a calculated one from the Open Quantum Materials Database"}, "ground_state": {"method": "r²SCAN", "program": "dft", "energy_above_hull_meV_per_atom": 145, "magnetic_order": "none"}, "notes_on_the_results": {"notes": ["By Löwdin's projections, Ru's d orbitals hold 7.33 electrons. These counts move charge from anions to cations, so they compare only between sites with like neighbours, and to about 0.03 electron."]}, "run_times": {"this_property": ["r²SCAN single point with electric field gradients, 2 runs (2 atoms): 5 s (29×29×29 k-mesh) and 8 s (40×40×40 k-mesh) on 4 vCPUs (AMD EPYC).", "r²SCAN single point (2 atoms, 24×24×24 k-mesh): 4 s on 4 vCPUs (AMD EPYC).", "Together these used 68 vCPU-seconds."]}}